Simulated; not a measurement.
{"formula": "SiO2", "space_group": "P4_32_12", "property": "a calculation that gave no result", "of": {"calculation": "the vibrations' shifts with pressure"}, "method": {"name": "the vibrations' shifts with pressure, for the crystal as relaxed in r²SCAN", "program": "dft"}, "notes": ["The remaining notes are on the crystal's structure and ground state.", "A real form can lie above another if it is made at high pressure or temperature. DFT can also misrank two forms, as r²SCAN puts rutile above anatase, and hcp Co above bcc.", "The gap in r²SCAN is typically 20 to 30% too narrow, by our tests."], "caution": "The crystal's structure or ground state is in some doubt; see the notes after the results.", "structure": {"cell": {"a": 7.527, "c": 8.645}, "sites": [["Si", "4a", 0.085, 0.085, 0], ["Si", "8b", 0.1194, 0.6749, 0.999], ["O", "8b", 0.0576, 0.3753, 0.404], ["O", "8b", 0.1191, 0.8836, 0.4521], ["O", "8b", 0.1359, 0.2057, 0.1469]], "relaxed_in": "r²SCAN", "starting_structure": "a measured one from the Crystallography Open Database"}, "ground_state": {"method": "r²SCAN", "program": "dft", "energy_above_hull_meV_per_atom": 11, "magnetic_order": "none"}, "notes_on_the_results": {"notes": ["No shifts with pressure are given, since the structure rearranges, with atoms moving by up to 0.14 Å.", "The remaining notes are on the crystal's structure and ground state.", "The crystal lies 11 meV per atom above another structure of this formula, a measured one (COD 9005017) in space group P3_221."]}, "run_times": {"this_calculation": ["r²SCAN relaxation in a fixed cell, 7 runs (36 atoms, 5×5×5 k-mesh): from 46 s to 1.8 min (both of those: 5 steps) on 16 vCPUs (AMD EPYC), summing to 8.9 min."]}}